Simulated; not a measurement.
{"formula": "YNiP2", "space_group": "P4/nmm", "property": "electric field gradients and quadrupole couplings", "method": {"name": "r²SCAN", "program": "our DFT code", "known_error": "In our tests on 74 crystals, 83 quadrupole couplings of various elements lay typically 10% from the measured ones, and within 25% four times in five, though small ones can be far off."}, "notes": ["The gradients are for atoms at rest. Vzz is the tensor's principal value of largest size. A coupling is the size of eQVzz/h, for the isotope's tabulated quadrupole moment Q (Stone, IAEA, INDC(NDS)-0833, 2021). A site's number counts its element's sites in the structure's order.", "The gradient at Ni is less sure than the known error says. In our repeats of gradients over 0.3 × 10²¹ V/m² that passed our other checks, our DFT code's and VASP's sizes differed by over a quarter at 17 of 48 sites of Ni and 12 of 44 of Ir, against 4% of all others."], "caution": "Some of these results are doubtful; see the notes after them.", "values": {"sites": {"Y": {"Vzz_1e21_V_per_m2": -1.96, "asymmetry": 0.0}, "Ni": {"Vzz_1e21_V_per_m2": 2.78, "asymmetry": 0.0, "Vzz_axis": "along c", "isotope": "61Ni", "quadrupole_coupling_size_MHz": 10.9, "highest_NQR_line_MHz": 5.44}, "P1": {"Vzz_1e21_V_per_m2": -12.3, "asymmetry": 0.0}, "P2": {"Vzz_1e21_V_per_m2": -0.3, "asymmetry": 0.0}}}, "structure": {"origin_choice": 2, "cell": {"a": 3.729, "c": 9.454}, "sites": [["Y", "2c", 0.25, 0.25, 0.2671], ["Ni", "2a", 0.75, 0.25, 0], ["P", "2b", 0.75, 0.25, 0.5], ["P", "2c", 0.25, 0.25, 0.868]], "relaxed_in": "r²SCAN", "starting_structure": "a calculated one from the Alexandria database"}, "ground_state": {"method": "r²SCAN", "program": "our DFT code", "energy_above_hull_meV_per_atom": 111, "magnetic_order": "none"}, "notes_on_the_results": {"notes": ["By Löwdin's projections, Ni's d orbitals hold 8.88 electrons, and dxy + dx²−y² − (dxz + dyz)/2 − dz² is +0.05, with z along the axis of Vzz. These counts move charge from anions to cations, so they compare only between sites with like neighbours, and to about 0.03 electron. A positive imbalance makes Vzz more positive, but uneven p orbitals, which aren't counted, often outweigh it.", "At Y, P1 and P2, a coarser mesh of k-points may change the gradient by up to a quarter, or by 0.04 × 10²¹ V/m² where it is small.", "The remaining notes are on the crystal's structure and ground state.", "Another structure of this formula, one from Alexandria in space group I-4m2, lies 77 meV per atom below the crystal."]}, "run_times": {"this_property": ["Our DFT code, r²SCAN single point with electric field gradients (8 atoms, 2,904 k-points): 6 s on 16 vCPUs (AMD EPYC).", "Our DFT code, r²SCAN single point with electric field gradients (8 atoms, 1,440 k-points): 29 s on 4 vCPUs (Intel Xeon).", "Our DFT code, r²SCAN single point (8 atoms, 726 k-points): 21 s on 4 vCPUs (Intel Xeon).", "Together these used 4.9 vCPU-minutes."]}}